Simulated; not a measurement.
{"material": "amorphous La₃₆Ge₉Te₅₅ oxide", "nominal_atomic_percent": {"Ge": 3.19, "La": 12.77, "O": 64.54, "Te": 19.5}, "how_its_cells_were_made": "The learned potential PET-MAD-S 1.6 cooled 6 melts of about 100 atoms (starting temperature 3300 to 3900 K) at 72 to 86 K/ps, with its pressure corrected to DFT's, to 45% of their starting temperature, and then to 300 K in a few ps. VASP, in r²SCAN+rVV10 without spin, then relaxed each glass's atoms and volume at 0 K. Springs kept the hot anions from pairing. So fast a quench leaves more disorder than a real glass has, and the composition may really crystallise or unmix.", "cell": "Number 6 of 6. One cell's values scatter about the glass's.", "atoms_in_the_cell": {"Ge": 3, "La": 12, "O": 64, "Te": 20}, "structure": {"method": "A learned potential's quench, last relaxed in r²SCAN+rVV10 by our DFT code.", "cubic_cell_side_angstrom": 11.84, "positions_angstrom": {"Ge": [[5.03, 4.25, 5.58], [11.22, 9.66, 0.83], [4.87, 8.44, 3.56]], "La": [[7.5, 5.8, 4.4], [0.51, 1.94, 3.42], [2.57, 11.53, 8.52], [4.42, 0.88, 4.88], [4.15, 7.59, 0.26], [7.97, 8.26, 1.64], [8.09, 0.01, 4.33], [0.16, 2.17, 10.98], [2.84, 5.34, 3.15], [2.55, 6.76, 7.08], [10.81, 5.33, 8.52], [9.06, 10.81, 9.84]], "O": [[6.04, 0.67, 3.21], [7.22, 6.64, 9.12], [2.35, 0.1, 3.94], [9.18, 7.46, 3.84], [3.25, 4.23, 5.98], [9.53, 6.29, 1.23], [1.58, 1.38, 1.21], [7.4, 9.43, 8.6], [6.84, 11.12, 11.15], [6.48, 7.8, 3.55], [5.71, 2.69, 5.42], [1.9, 4.0, 1.16], [7.06, 4.67, 2.36], [8.54, 1.3, 6.38], [2.47, 9.01, 8.44], [7.53, 10.59, 2.27], [9.14, 5.95, 6.59], [0.52, 5.17, 6.64], [4.72, 10.21, 3.31], [0.54, 1.22, 8.46], [9.79, 1.35, 10.15], [0.99, 11.18, 6.61], [4.42, 8.41, 5.33], [4.87, 11.34, 9.08], [10.77, 8.12, 6.09], [0.75, 6.98, 8.59], [10.11, 9.44, 2.16], [10.64, 10.75, 11.5], [4.97, 5.84, 10.53], [8.0, 3.48, 8.42], [3.13, 2.66, 3.15], [0.35, 6.52, 2.45], [0.93, 10.3, 1.48], [6.21, 10.87, 5.67], [10.37, 3.22, 7.18], [7.35, 1.0, 9.18], [11.63, 11.44, 4.22], [0.7, 4.31, 9.95], [2.85, 9.57, 11.31], [4.95, 5.27, 4.18], [1.24, 2.06, 5.67], [6.2, 5.21, 6.5], [1.54, 11.82, 10.79], [11.52, 8.05, 0.14], [3.63, 10.79, 6.41], [3.68, 7.58, 2.62], [10.46, 11.07, 8.0], [0.79, 4.22, 4.02], [10.99, 3.06, 1.47], [2.21, 7.11, 10.74], [4.73, 7.03, 8.03], [9.95, 3.94, 10.32], [4.42, 4.96, 1.24], [9.7, 1.55, 3.31], [5.63, 9.18, 1.09], [9.88, 7.65, 8.67], [1.62, 6.71, 4.85], [8.27, 8.63, 11.04], [9.42, 4.21, 3.75], [3.14, 4.82, 8.61], [9.23, 9.97, 4.83], [6.49, 6.71, 0.6], [3.37, 1.67, 7.27], [2.68, 2.68, 10.58]], "Te": [[9.27, 3.08, 2.28], [5.86, 0.56, 10.24], [6.77, 8.35, 9.97], [8.61, 3.13, 6.58], [11.32, 6.21, 0.84], [9.1, 7.81, 7.01], [5.14, 9.7, 6.63], [0.0, 5.68, 4.87], [10.48, 8.78, 4.15], [5.59, 5.53, 8.73], [11.29, 0.58, 7.04], [1.23, 8.39, 9.77], [2.36, 11.09, 0.46], [2.53, 4.6, 10.4], [2.07, 3.01, 7.06], [1.36, 10.61, 4.76], [6.22, 4.87, 0.7], [3.11, 2.58, 1.25], [5.76, 11.03, 1.83], [8.52, 2.73, 10.14]]}}, "density": {"method": "The volume that VASP's r²SCAN+rVV10 gave after the learned potential's quench.", "known_error": "It was 4% from the measured density (root mean square) in 45 oxide glasses and dense films.", "g_per_cm3": 5.46}, "thermal_conductivity": {"method": "Calculated by the harmonic theory of Allen and Feldman, in r²SCAN+rVV10 without spin, by our plane-wave PAW DFT code. That relaxed the cell's atoms again at its volume, to 0.003 eV/Å, and found its force constants by perturbation theory, at 500 eV and Γ. They were interpolated to 4×4×4 wavevectors, with the long-ranged forces of the Born charges. A mode's diffusivity sums its couplings to the others by the heat flux, and we gave that sum's delta function a Gaussian's standard deviation of 0.85 meV, which is four spacings of the lower half of the modes. The modes have Bose–Einstein statistics, and the structure is frozen at every temperature. Anharmonicity, the long free paths of sound waves, any electrons' heat and a film's interfaces are left out.", "known_error": "It usually reads low, and it failed its check on films. For about 55 bulk oxide glasses at room temperature, it gave a median 0.8 of the measured value, and 0.65 to 1.1 for eight in ten. About a quarter of those were measured as diffusivities, which we multiplied by our own heat capacities. For 19 oxide and nitride films the median was 0.8 too, but that range was 0.5 to 1.6, and it predicted the changes between one laboratory's films no better than assuming none. In–Zn and In–Ga–Zn oxides read 0.45 to 0.75, and no oxide of Hf or Zr could be checked. Other temperatures are nearly unchecked, and the cold values can be much lower still, as Si₃N₄'s was at 100 K.", "at_300_k_w_per_m_k": 0.449, "along_x_y_and_z_at_300_k_w_per_m_k": [0.448, 0.453, 0.447], "by_temperature_w_per_m_k": {"100 K": 0.291, "150 K": 0.356, "200 K": 0.399, "250 K": 0.428, "300 K": 0.449, "400 K": 0.476, "500 K": 0.491, "600 K": 0.5}}, "dielectric_response": {"method": "Perturbation theory in r²SCAN+rVV10 by our DFT code, on a shifted 2×2×2 mesh, with the ions' part from the harmonic modes at Γ. One soft mode can dominate that part in a cell.", "known_error": "These weren't themselves checked against measurements. In 356 oxide cells both constants were a median 2% above those of a method in VASP, whose static constant erred by about 25% against measured oxides. That one was 1.6 to 1.8 times too high for five of nine films with much La or Zr, and only 0.4 to 0.6 of the four highest measured constants, those of Nb₂O₅, SrTa₂O₆, LaLuO₃ and a bismuth borate.", "electronic_dielectric_constant": 3.97, "static_dielectric_constant": 16.0, "mean_born_charges_e": {"Ge": 3.47, "La": 4.3, "O": -2.08, "Te": 3.56}}, "run_times": ["r²SCAN+rVV10 relaxation, perturbation theory with a field and Allen–Feldman sums in our DFT code (99 atoms): 747 s on 16 vCPUs (AMD EPYC)."]}